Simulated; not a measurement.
{"reaction": "NbF5(NMe3) → NbF5 + NMe3", "what": "Loss of NMe3 from pentafluoro(trimethylamine)niobium as a neutral molecule, in the gas", "ligands": {"NMe3": "trimethylamine"}, "about": "Each species is calculated as one uncharged molecule in vacuum, in its lowest form found, whatever its form in a real solid, liquid or vapour. Molecules are chosen to fill series, and some have never been made.", "series": ["Loss of L from NbF5L as a neutral molecule, in the gas"], "method": {"program": "The DFT code, in Gaussian basis sets, with all electrons and scalar relativity (X2C).", "structures": "Shapes, conformers and spins were searched with the learned potential OrbMol-v2. The lowest few of each spin were then relaxed in PBE0-D3(BJ), which also gave the harmonic vibrations. That used x2c-TZVPPall on C and H, and the energies' basis on other atoms.", "energies": "Single points on those structures, each with a search for lower electronic states, in x2c-TZVPPall (quadruple zeta from K on) with added diffuse functions, and with no counterpoise correction. Open shells are unrestricted, and so is a singlet where that lowers it. Each species has the spin that is lowest in ωB97M-V, which is the main method. ωB97M(2) is a double hybrid.", "CCSD(T)": "On restricted Hartree–Fock orbitals, in x2c-TZVPPall, plus MP2's change on going to x2c-QZVPPall with added diffuse functions. Hf to Hg instead have cc-pwCVTZ-PP and cc-pwCVQZ-PP, with core potentials. The valence is correlated, with any shells just under it, and the rest is frozen. It isn't extrapolated to a complete basis.", "thermal_terms": "An ideal gas at 1 bar, of rigid rotors with PBE0-D3(BJ)'s unscaled harmonic vibrations. The entropy of modes under about 100 cm⁻¹ is damped by Grimme's formula. Only one conformer counts, so entropies and free energies of floppy molecules are rough. All the methods share these terms, and the spin–orbit shift.", "charges_and_bond_orders": "Intrinsic charges and spin populations come from the DFT code's own form of intrinsic atomic orbitals, and bond orders are Wiberg–Mayer indices in similar orbitals.", "spin_orbit_coupling": "Its shift is that of self-consistent two-component PBE0, in a triple-zeta basis with spin–orbit core potentials on heavy atoms. A light degenerate radical has its first-order lowering instead, and a free F, Cl or Br atom has its hydride's shift plus that lowering (an atom's from the DFT code's built-in PBE atom)."}, "check_against_measurements": "This reaction counts as unchecked, as the check had too few cases like it. On 25 measured binding enthalpies of neutral ligands (mostly CO on transition metals, and amines and ethers on group 13), ωB97M-V is off by a mean of 13 kJ/mol (12%), and misses the marks that were set beforehand.", "check_of_the_search": "Of 139 random reactions that were searched again, with 2.5 times the effort and other random starts, 0 of 263 species and 2 of 32 saddles came out over 4 kJ/mol lower. The largest fall in a barrier was 41 kJ/mol (13%). The reaction enthalpies moved by a mean of 0.1 kJ/mol (0.04%). That leaves out 1 whose repeat hadn't ended.", "products_less_reactants": {"enthalpy_at_298_K_kJ_per_mol": {"ωB97M-V": 127.3, "PBE0-D3(BJ)": 114.4, "r²SCAN-D4": 119.5, "ωB97M(2)": 132.4, "CCSD(T)": 139.1}, "agreement": "The 5 values agree on its sign. They span 25 kJ/mol, or 19% of ωB97M-V's.", "its_parts_kJ_per_mol": {"ωB97M-V electronic energy": 137.2, "spin–orbit shift": -0.1, "PBE0-D3(BJ) zero-point energy": -10.5, "heating to 298 K": 0.7}, "PBE0-D3(BJ)_entropy_at_298_K_J_per_mol_K": 160, "ωB97M-V_Gibbs_energy_at_1_bar_kJ_per_mol": {"298 K": 79, "500 K": 47, "700 K": 15}, "D3(BJ)_dispersion's_part_of_PBE0's_value_kJ_per_mol": 20.0}, "the_broken_bond_in_PBE0-D3(BJ)": {"ligand": "NMe3", "distances_Å": {"Nb–N": 2.401}, "bond_order": 0.31, "relaxed_force_constant_N_per_m": 95, "ligand's_intrinsic_charge_e": 0.21, "ligand's_Bader_charge_e": 0.16, "electronic_energy_to_part_the_unrelaxed_fragments_kJ_per_mol": 173, "their_relaxation_afterwards_kJ_per_mol": {"the rest": -42, "the ligand": -6}}, "ceilings_on_the_rate": {"method": "A rough ceiling, as no path was searched: the equilibrium constant, times the rate at which the two products would rejoin if every collision of hard spheres 5 Å across did so, and at most kT/h. A barrier to rejoining, a change of spin or the need to line up makes the real rate lower, perhaps by powers of ten. It's the forward rate alone, in the high-pressure limit, so a small molecule at a reactor's pressure can be far slower, and a surface far faster. The rates aren't checked against measurements, and an error of 10 kJ/mol changes one 8-fold at 300 °C. The methods share their entropies, whose error can be tenfold too, and isn't in the spread.", "200 °C": {"log10_of_the_rate_per_s": {"ωB97M-V": 4.1, "PBE0-D3(BJ)": 5.6, "r²SCAN-D4": 5.0, "ωB97M(2)": 3.6, "CCSD(T)": 2.8}, "spread_across_methods_in_powers_of_ten": 2.7, "in_ωB97M-V": {"set_by": "the products' parting", "ΔH_kJ_per_mol": 125, "log10_of_the_prefactor_of_exp(−ΔH/RT)_per_s": 17.9}}, "300 °C": {"log10_of_the_rate_per_s": {"ωB97M-V": 6.5, "PBE0-D3(BJ)": 7.7, "r²SCAN-D4": 7.2, "ωB97M(2)": 6.1, "CCSD(T)": 5.5}, "spread_across_methods_in_powers_of_ten": 2.3, "in_ωB97M-V": {"set_by": "the products' parting", "ΔH_kJ_per_mol": 123, "log10_of_the_prefactor_of_exp(−ΔH/RT)_per_s": 17.8}}, "400 °C": {"log10_of_the_rate_per_s": {"ωB97M-V": 8.2, "PBE0-D3(BJ)": 9.2, "r²SCAN-D4": 8.8, "ωB97M(2)": 7.8, "CCSD(T)": 7.3}, "spread_across_methods_in_powers_of_ten": 1.9, "in_ωB97M-V": {"set_by": "the products' parting", "ΔH_kJ_per_mol": 122, "log10_of_the_prefactor_of_exp(−ΔH/RT)_per_s": 17.6}}}, "species": [{"species": "NbF5(NMe3)", "name": "pentafluoro(trimethylamine)niobium", "formula": "C3H9F5NNb", "spin": "singlet", "starts_relaxed": {"by the learned potential": 40, "by DFT, until clearly higher": 1}, "in_PBE0-D3(BJ)": {"bonds_to_the_centre": [{"ligand": "F", "count": 4, "distances_Å": {"Nb–F": 1.87}, "bond_order": 0.79, "relaxed_force_constant_N_per_m": 398, "ligand's_intrinsic_charge_e": -0.48}, {"ligand": "F", "count": 1, "distances_Å": {"Nb–F": 1.844}, "bond_order": 0.85, "relaxed_force_constant_N_per_m": 449, "ligand's_intrinsic_charge_e": -0.43}, {"ligand": "NMe3", "count": 1, "distances_Å": {"Nb–N": 2.401}, "bond_order": 0.31, "relaxed_force_constant_N_per_m": 95, "ligand's_intrinsic_charge_e": 0.21}], "angles_degrees": {"F–Nb–F": [88, 90, 97, 98, 99, 164], "F–Nb–N": [79, 82, 84, 177]}, "centre's_charge_e": {"intrinsic": 2.15, "Bader": 3.12}, "dipole_moment_D": 4.93, "highest_filled_level_eV": -9.01, "orbital_gap_eV": 6.55, "zero_point_energy_kJ_per_mol": 356.3, "entropy_at_298_K_J_per_mol_K": 471, "strongest_harmonic_infrared_bands_[cm⁻¹,km/mol]": [[671, 550], [685, 115], [704, 216], [1517, 45], [3040, 112]], "atoms_Å": "Nb 0.000 0.000 0.000; F 1.663 0.832 -0.195; F 0.868 -1.633 -0.286; F -1.651 -0.819 -0.341; F -0.073 -0.074 1.841; F -0.790 1.682 -0.220; C -1.207 0.782 -2.876; N -0.032 0.033 -2.400; C -0.126 -1.341 -2.920; C 1.180 0.661 -2.944; H -2.112 0.337 -2.468; H -1.142 1.816 -2.547; H -1.246 0.748 -3.969; H -1.011 -1.825 -2.512; H 0.754 -1.908 -2.626; H -0.197 -1.317 -4.012; H 1.257 1.685 -2.583; H 2.059 0.110 -2.618; H 1.137 0.664 -4.038"}}, {"species": "NbF5", "name": "niobium pentafluoride", "formula": "F5Nb", "spin": "singlet", "starts_relaxed": {"by the learned potential": 16, "by DFT, until clearly higher": 3}, "in_PBE0-D3(BJ)": {"bonds_to_the_centre": [{"ligand": "F", "count": 2, "distances_Å": {"Nb–F": 1.863}, "bond_order": 0.81, "relaxed_force_constant_N_per_m": 434, "ligand's_intrinsic_charge_e": -0.47}, {"ligand": "F", "count": 3, "distances_Å": {"Nb–F": 1.83}, "bond_order": 0.88, "relaxed_force_constant_N_per_m": 471, "ligand's_intrinsic_charge_e": -0.42}], "angles_degrees": {"F–Nb–F": [90, 120, 180]}, "centre's_charge_e": {"intrinsic": 2.21, "Bader": 3.12}, "dipole_moment_D": 0.01, "highest_filled_level_eV": -12.27, "orbital_gap_eV": 8.92, "zero_point_energy_kJ_per_mol": 29.9, "entropy_at_298_K_J_per_mol_K": 344, "strongest_harmonic_infrared_bands_[cm⁻¹,km/mol]": [[220, 48], [253, 23], [704, 383], [741, 467]], "atoms_Å": "Nb 0.000 0.000 0.000; F -0.650 0.677 1.609; F 0.649 -0.676 -1.610; F -0.356 -1.701 0.572; F 1.631 0.759 0.338; F -1.276 0.943 -0.912"}}, {"species": "NMe3", "name": "trimethylamine", "formula": "C3H9N", "smiles": "CN(C)C", "spin": "singlet"}], "run_times": ["search over shapes, conformers and spins, with the learned potential OrbMol-v2, 3 runs (6 to 19 atoms): 14 to 111 s each on 4 vCPUs (AMD EPYC).", "PBE0-D3(BJ) relaxations and vibrations, in the DFT code (19 atoms): 245 s on 8 vCPUs (AMD EPYC).", "single points in four functionals, with PBE0's charges and bond orders, in the DFT code (19 atoms): 170 s on 8 vCPUs (AMD EPYC).", "PBE0-D3(BJ) relaxations and vibrations, in the DFT code, 2 runs (6 to 13 atoms): 19 to 213 s each on 4 vCPUs (AMD EPYC).", "single points in four functionals, with PBE0's charges and bond orders, in the DFT code, 2 runs (6 to 13 atoms): 39 to 40 s each on 4 vCPUs (AMD EPYC).", "PBE0 single points without and with spin–orbit coupling, in the DFT code (19 atoms): 22 s on 8 vCPUs (AMD EPYC).", "CCSD(T) in a triple-zeta basis, and MP2 in a quadruple-zeta one, in the DFT code (19 atoms): 22 s on one H200.", "PBE0 single points without and with spin–orbit coupling, in the DFT code, 2 runs (6 to 13 atoms): 5 to 7 s each on 4 vCPUs (AMD EPYC).", "CCSD(T) in a triple-zeta basis, and MP2 in a quadruple-zeta one, in the DFT code, 2 runs (6 to 13 atoms): 22 to 43 s each on 8 vCPUs (AMD EPYC).", "PBE0-D3(BJ) single points of the two unrelaxed fragments, in the DFT code (6 atoms): 10 s on 8 vCPUs (AMD EPYC)."]}